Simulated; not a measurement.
{"formula": "ScHfFe2Al4", "space_group": "Pm", "property": "plasma frequency and Fermi velocity", "method": {"name": "r²SCAN", "program": "The DFT code and BoltzTraP2 26.3.1", "known_error": "In our tests on 28 metals, its plasma frequencies missed the measured ones by 13% in the median and were mostly too high, most of all in the magnets Fe and FeSn, at 1.7 and 2.6 times the measured."}, "notes": ["BoltzTraP2 interpolated the bands from 1695 irreducible k-points. The sums over the Fermi surface are at 300 K, without spin–orbit coupling. The plasma frequency is Drude's, unscreened. All electrons are taken to have one mean free path λ, which isn't calculated. Correlations that make electrons heavier are left out.", "These are the figures of the magnetic order that is given, and can change much with that order.", "The remaining notes are on the crystal's structure and ground state.", "r²SCAN puts the magnetic metals Cr, Fe and Co too low in energy beside many of their compounds, so one that has been made can seem unstable, most of all where that element is among its competing phases.", "r²SCAN can give a metal moments that are too large, or that the real one lacks, and can choose the wrong order."], "caution": "The crystal's structure or ground state is in some doubt; see the notes after the results.", "values": {"plasma_frequency_eV": 2.01, "rms_fermi_velocity_1e5_m_per_s": 2.2, "resistivity_times_mean_free_path_1e-16_ohm_m2": 29.6, "lowest_plasma_frequency_eV": 1.45, "highest_plasma_frequency_eV": 2.38, "resistivity_times_mean_free_path_along_best_axis_1e-16_ohm_m2": 23.9, "resistivity_times_mean_free_path_along_worst_axis_1e-16_ohm_m2": 46.7}, "structure": {"cell": {"a": 4.147, "b": 6.453, "c": 5.161, "beta": 111.1}, "sites": [["Sc", "1a", 0, 0, 0], ["Hf", "1b", 0.1317, 0.5, 0.296], ["Fe", "1a", 0.2415, 0, 0.5577], ["Fe", "1b", 0.8997, 0.5, 0.7369], ["Al", "2c", 0.4503, 0.3014, 0.871], ["Al", "2c", 0.6869, 0.1999, 0.4272]], "relaxed_in": "r²SCAN", "starting_structure": "a calculated one from the Open Quantum Materials Database"}, "ground_state": {"method": "r²SCAN", "program": "dft", "energy_above_hull_meV_per_atom": 101, "magnetic_order": "antiferromagnetic"}, "notes_on_the_results": {"notes": ["The plasma frequency is 2.38 eV at 4° from c, 2.09 along b and 1.45 at 4° from the normal to the bc plane, with a root mean square of 2.01. On their own k-mesh, these sums have 0.52 states per eV and atom at the Fermi level.", "The resistivity times λ is 23.9 × 10⁻¹⁶ Ω m² at 7° from c, 26.3 along b and 46.7 at 7° from the normal to the bc plane, with a harmonic mean of 29.6.", "The remaining notes are on the crystal's structure and ground state.", "The crystal's relaxation began in space group Amm2 with 8 atoms in the primitive cell, and didn't keep that symmetry.", "Against the structure on which the magnetic orders were first compared, the lowest one's relaxation strains the crystal by up to 3.8% and shifts atoms by up to 0.15 Å."]}, "run_times": {"this_property": ["r²SCAN single point with band energies, 9 runs (16 atoms, 350 k-points, spin-polarised): from 43 s (bands at 84 k-points) to 2.6 min (bands at 565 k-points) on 16 vCPUs, summing to 15 min.", "BoltzTraP2, band interpolation and Boltzmann transport, 4 runs (16 atoms, 16 bands): from 6 s (84 irreducible k-points) to 24 s (1,695 irreducible k-points) on 4 vCPUs (AMD EPYC), summing to 45 s.", "Together these used 4.0 vCPU-hours."]}}